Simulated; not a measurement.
{"material": "amorphous Ta₀.₉Ge₀.₁O₂.₄₅ on Si", "family": "amorphous insulators on silicon, germanium and other cubic channels", "design": {"channel": "Si", "host": "Ta", "guest": "Ge", "share": 0.1, "nitrogen": 0}, "what": "one cell of amorphous Ta₀.₉Ge₀.₁O₂.₄₅", "formula": "Ta26Ge3O71", "method": "Quenched from the melt with the learned potential PET-MAD, which also gave the vibrations, and relaxed with its cell in r²SCAN (our DFT code). The gap with vibrations is from one snapshot, so its difference from the gap at rest is noisy. A gap is at Γ. It passes over one filled level for every 20 anions, and up to as many empty ones that are spread over fewer than ten atoms. The optical permittivity is from r²SCAN in VASP.", "check_against_measurements": {"summary": "This method failed its check, against internal photoemission from one group on 12 channels and photoemission from seven groups on silicon. Between channels, a change in the insulator's conduction edge over the channel's valence edge was 0.68 eV off (root mean square), where 0.5 was allowed and predicting no change gives 0.70. A change of insulator was 0.69 eV off for electrons, against 0.64, and 0.87 for holes, against 0.92. Without silica, both were about twice as far off as predicting no change. Against internal photoemission, the conduction edges of insulators other than silica lay 0.5 eV too low on silicon, on average, and 0.5 eV too high on germanium. Barriers for holes were 0.7 eV too high on average, and Al₂O₃'s and HfO₂'s on silicon 0.9 to 2.3 eV too high. Nine of the alloy channels weren't compared, SiGe among them. The channel's gap, which the barrier for electrons subtracts, is unchecked, as are the density, the permittivity and the bonds.", "properties": {}}, "caveats": ["By our own rule, a cell is partly crystallised if its cations' strongest Bragg peak is over half a perfect crystal's. Glassy ones have 0.15 to 0.4 of it, and some lie between.", "The hybrid's gaps of these glasses can miss those of real films by about 2 eV either way. Silica's is 9.9 eV against a measured 8.9 (Afanas'ev and Stesmans, 2000)."], "quench_ps": 14.4, "partly_crystallised": false, "density_g_cm3": 6.581, "optical_permittivity_zz": 3.918, "gap_ev": {"r2scan": 3.981, "hse06": 5.061, "dielectric_dependent_pbe0": 5.879, "dielectric_dependent_pbe0_with_vibrations": 5.703}, "cations": {"Ge": {"anions_around": 4.0, "median_bond_angstrom": 1.743}, "Ta": {"anions_around": 5.269, "median_bond_angstrom": 1.931}}, "largest_force_left_ev_angstrom": 0.046, "structure_from_learned_potential": {"lattice_angstrom": [[11.498, 0.0, 0.0], [0.0, 11.498, 0.0], [0.0, 0.0, 11.498]], "sites_fractional": [["O", 0.5447, 0.5049, 0.0902], ["Ta", 0.233, 0.5937, 0.8081], ["O", 0.2307, 0.3323, 0.449], ["O", 0.9822, 0.7186, 0.6179], ["Ta", 0.1507, 0.4426, 0.3475], ["O", 0.3208, 0.5233, 0.4358], ["O", 0.1848, 0.4451, 0.7994], ["Ta", 0.4776, 0.0741, 0.5012], ["O", 0.0229, 0.3461, 0.3499], ["O", 0.4745, 0.0674, 0.9571], ["Ta", 0.3677, 0.3752, 0.5338], ["O", 0.4438, 0.9416, 0.1673], ["O", 0.1518, 0.1596, 0.2859], ["O", 0.8333, 0.1871, 0.0197], ["O", 0.7295, 0.529, 0.2343], ["Ta", 0.449, 0.7794, 0.1989], ["Ta", 0.9306, 0.3409, 0.0157], ["Ta", 0.4946, 0.0934, 0.1093], ["O", 0.7311, 0.2502, 0.2449], ["Ta", 0.0218, 0.1729, 0.3858], ["O", 0.004, 0.4879, 0.043], ["O", 0.105, 0.7005, 0.8104], ["O", 0.2192, 0.3708, 0.2091], ["Ge", 0.5967, 0.7999, 0.5321], ["O", 0.3584, 0.7311, 0.3247], ["O", 0.6551, 0.7924, 0.6682], ["O", 0.0699, 0.9356, 0.6653], ["O", 0.7803, 0.3985, 0.0547], ["O", 0.9028, 0.967, 0.1125], ["O", 0.5346, 0.1146, 0.3384], ["O", 0.635, 0.683, 0.8861], ["O", 0.1226, 0.5771, 0.2352], ["Ta", 0.8161, 0.1038, 0.1518], ["O", 0.4991, 0.4681, 0.5999], ["O", 0.7071, 0.3529, 0.4867], ["O", 0.4975, 0.0671, 0.6715], ["O", 0.3207, 0.3224, 0.6721], ["O", 0.0869, 0.0356, 0.4601], ["O", 0.8233, 0.7671, 0.2142], ["O", 0.2075, 0.5998, 0.9811], ["Ta", 0.3929, 0.9847, 0.8072], ["Ta", 0.5192, 0.5934, 0.9459], ["Ge", 0.5324, 0.3144, 0.9158], ["O", 0.6623, 0.0549, 0.1418], ["O", 0.8496, 0.8098, 0.7904], ["O", 0.5814, 0.4536, 0.8794], ["O", 0.3841, 0.3283, 0.9032], ["O", 0.5211, 0.9205, 0.4784], ["Ta", 0.9657, 0.2884, 0.6893], ["Ta", 0.7418, 0.6746, 0.319], ["O", 0.4373, 0.7012, 0.0579], ["O", 0.3583, 0.178, 0.144], ["O", 0.9753, 0.4423, 0.6398], ["O", 0.5527, 0.3662, 0.2985], ["O", 0.0876, 0.551, 0.4662], ["O", 0.1717, 0.2717, 0.9736], ["O", 0.9713, 0.2211, 0.5367], ["Ta", 0.0051, 0.8187, 0.7594], ["Ta", 0.6834, 0.8386, 0.8278], ["O", 0.1666, 0.0558, 0.0791], ["O", 0.5698, 0.2655, 0.0578], ["O", 0.4704, 0.7108, 0.5424], ["Ge", 0.8555, 0.8255, 0.0776], ["O", 0.0154, 0.2533, 0.1264], ["O", 0.1083, 0.2258, 0.732], ["O", 0.6247, 0.5845, 0.4227], ["O", 0.652, 0.1351, 0.529], ["Ta", 0.6716, 0.1366, 0.6998], ["O", 0.3161, 0.0596, 0.4997], ["O", 0.813, 0.2149, 0.6995], ["O", 0.2142, 0.8106, 0.4852], ["O", 0.5958, 0.2324, 0.8051], ["O", 0.9411, 0.3296, 0.8556], ["O", 0.8954, 0.1135, 0.3061], ["Ta", 0.0874, 0.6268, 0.085], ["O", 0.7142, 0.0029, 0.7741], ["O", 0.5941, 0.7392, 0.2416], ["Ta", 0.6528, 0.4069, 0.1602], ["O", 0.0431, 0.9125, 0.8978], ["Ta", 0.6521, 0.493, 0.5462], ["O", 0.7377, 0.8549, 0.9873], ["O", 0.4699, 0.2568, 0.4884], ["O", 0.2649, 0.6326, 0.6433], ["O", 0.3067, 0.9224, 0.683], ["O", 0.8693, 0.6109, 0.4058], ["Ta", 0.2431, 0.2767, 0.8274], ["Ta", 0.1928, 0.9539, 0.5538], ["Ta", 0.1629, 0.916, 0.0072], ["Ta", 0.9467, 0.5808, 0.5476], ["O", 0.7126, 0.7904, 0.4378], ["Ta", 0.63, 0.2473, 0.376], ["O", 0.7811, 0.5582, 0.6177], ["O", 0.3944, 0.6049, 0.8413], ["O", 0.5233, 0.8859, 0.8342], ["O", 0.1571, 0.7923, 0.1105], ["O", 0.2989, 0.9001, 0.9204], ["Ta", 0.322, 0.6779, 0.4923], ["O", 0.3016, 0.1234, 0.8147], ["Ta", 0.1924, 0.2233, 0.1386], ["O", 0.9548, 0.7211, 0.0303]]}, "structure_after_r2scan": {"lattice_angstrom": [[11.509, 0.072, -0.101], [0.072, 11.669, 0.173], [-0.101, 0.173, 11.387]], "sites_fractional": [["O", 0.538, 0.4988, 0.0879], ["Ta", 0.2357, 0.5942, 0.8056], ["O", 0.2271, 0.3327, 0.453], ["O", 0.981, 0.7066, 0.6269], ["Ta", 0.151, 0.4442, 0.346], ["O", 0.3188, 0.5217, 0.4314], ["O", 0.1884, 0.4479, 0.796], ["Ta", 0.4749, 0.0735, 0.5014], ["O", 0.0217, 0.3523, 0.3462], ["O", 0.4816, 0.0678, 0.9574], ["Ta", 0.3686, 0.3741, 0.5322], ["O", 0.4443, 0.9406, 0.1646], ["O", 0.1575, 0.1642, 0.2919], ["O", 0.8385, 0.1905, 0.0275], ["O", 0.7216, 0.5277, 0.235], ["Ta", 0.4406, 0.778, 0.1906], ["Ta", 0.9317, 0.3486, 0.0178], ["Ta", 0.498, 0.0908, 0.1118], ["O", 0.7292, 0.2486, 0.2493], ["Ta", 0.0253, 0.1811, 0.3871], ["O", 0.0028, 0.4948, 0.0374], ["O", 0.1135, 0.7068, 0.8159], ["O", 0.2231, 0.3706, 0.2119], ["Ge", 0.5927, 0.7943, 0.5308], ["O", 0.3468, 0.7291, 0.3144], ["O", 0.6469, 0.7773, 0.6709], ["O", 0.0636, 0.9251, 0.6565], ["O", 0.7815, 0.3997, 0.0608], ["O", 0.9014, 0.9641, 0.1179], ["O", 0.5337, 0.1162, 0.3377], ["O", 0.6401, 0.6824, 0.896], ["O", 0.1241, 0.5787, 0.231], ["Ta", 0.818, 0.1012, 0.1558], ["O", 0.4984, 0.4636, 0.6005], ["O", 0.7043, 0.348, 0.4916], ["O", 0.494, 0.0729, 0.6734], ["O", 0.322, 0.3215, 0.6716], ["O", 0.088, 0.0435, 0.4643], ["O", 0.8143, 0.7616, 0.2097], ["O", 0.2134, 0.5926, 0.9817], ["Ta", 0.3942, 0.9916, 0.8111], ["Ta", 0.5208, 0.5924, 0.9445], ["Ge", 0.5389, 0.3176, 0.9126], ["O", 0.6642, 0.0537, 0.1471], ["O", 0.847, 0.8091, 0.7885], ["O", 0.5859, 0.4561, 0.876], ["O", 0.39, 0.3323, 0.9007], ["O", 0.5243, 0.923, 0.4877], ["Ta", 0.9653, 0.285, 0.6928], ["Ta", 0.7348, 0.6703, 0.3178], ["O", 0.4369, 0.7005, 0.0506], ["O", 0.3621, 0.1767, 0.143], ["O", 0.9795, 0.436, 0.6382], ["O", 0.5512, 0.366, 0.2993], ["O", 0.0875, 0.5515, 0.4637], ["O", 0.1786, 0.2782, 0.9761], ["O", 0.9726, 0.2248, 0.537], ["Ta", 0.0034, 0.8164, 0.7603], ["Ta", 0.6807, 0.8345, 0.8261], ["O", 0.1633, 0.0595, 0.0834], ["O", 0.5745, 0.2665, 0.0576], ["O", 0.4641, 0.7103, 0.5316], ["Ge", 0.8549, 0.8269, 0.0774], ["O", 0.0227, 0.2629, 0.1274], ["O", 0.1087, 0.2264, 0.7393], ["O", 0.6238, 0.579, 0.4259], ["O", 0.6521, 0.1337, 0.5299], ["Ta", 0.6722, 0.1356, 0.7007], ["O", 0.3162, 0.0533, 0.492], ["O", 0.8176, 0.204, 0.7037], ["O", 0.2131, 0.8129, 0.481], ["O", 0.6004, 0.2357, 0.8029], ["O", 0.9376, 0.333, 0.8565], ["O", 0.9019, 0.1178, 0.3061], ["Ta", 0.0913, 0.6287, 0.0783], ["O", 0.7093, 0.9965, 0.7683], ["O", 0.583, 0.7352, 0.2433], ["Ta", 0.6508, 0.4041, 0.1621], ["O", 0.042, 0.9161, 0.8933], ["Ta", 0.6528, 0.486, 0.5514], ["O", 0.7378, 0.8601, 0.9844], ["O", 0.467, 0.2541, 0.4878], ["O", 0.2619, 0.633, 0.6382], ["O", 0.3005, 0.9327, 0.688], ["O", 0.8661, 0.6111, 0.4063], ["Ta", 0.2474, 0.2819, 0.829], ["Ta", 0.193, 0.9512, 0.5529], ["Ta", 0.1601, 0.924, 0.0078], ["Ta", 0.9479, 0.5765, 0.5488], ["O", 0.7061, 0.7843, 0.4356], ["Ta", 0.6286, 0.2451, 0.3791], ["O", 0.7839, 0.548, 0.62], ["O", 0.3971, 0.6069, 0.8351], ["O", 0.5214, 0.886, 0.8336], ["O", 0.1641, 0.7916, 0.1025], ["O", 0.2984, 0.9131, 0.9262], ["Ta", 0.3159, 0.6761, 0.4834], ["O", 0.3073, 0.131, 0.8194], ["Ta", 0.1982, 0.226, 0.142], ["O", 0.9568, 0.7277, 0.0294]]}, "run_times": ["r²SCAN and HSE06 on the channel's crystal in our DFT code (8 atoms): 26 s on 16 vCPUs (Intel Xeon).", "melt, quench and vibrations of the glass with PET-MAD, 6 runs (100 atoms): 2,168 to 2,248 s each on 4 vCPUs (AMD EPYC).", "r²SCAN relaxation of the glass in our DFT code, 6 runs (100 atoms): 132 to 803 s each on 16 vCPUs (AMD EPYC, Intel Xeon).", "levels of the glass in our DFT code, once with HSE06 and twice with dielectric-dependent PBE0, 6 runs (100 atoms): 270 to 568 s each on 16 vCPUs (AMD EPYC, Intel Xeon).", "melt and quench of the insulator on the channel with PET-MAD, 10 runs (211 atoms): 641 to 1,062 s each on 16 vCPUs (AMD EPYC, Intel Xeon).", "r²SCAN relaxation of the stack in our DFT code, 10 runs (211 atoms): 128 to 222 s each on 16 vCPUs (AMD EPYC, Intel Xeon)."]}